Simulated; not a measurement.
{"formula": "SrGeSe2", "space_group": "C2/c", "property": "Bader charges", "method": {"name": "r²SCAN+rVV10, with Bader's analysis of the density", "program": "our DFT code", "known_error": "In our tests on over 100 crystals, our DFT code's and VASP's mean charges of an element differed by 0.01 e in the median, and by about 0.3 e at most, in perchlorates, where our DFT code's match a calculation with all the electrons."}, "notes": ["A Bader charge is not an oxidation state: in a salt it's usually smaller, and in an alloy it also counts how the atoms share the space.", "Our own script averages the atoms' charges, and gives any maximum of the density on a bond between two like atoms of a non-metal or metalloid to those atoms.", "The remaining notes are on the crystal's structure and ground state.", "The gap in r²SCAN+rVV10 is typically 20 to 30% too narrow, by our tests."], "structure": {"cell": {"a": 8.542, "b": 8.801, "c": 7.221, "beta": 123.76}, "sites": [["Sr", "4e", 0, 0.1305, 0.25], ["Ge", "4e", 0, 0.5868, 0.25], ["Se", "8f", 0.2224, 0.3998, 0.2384]], "relaxed_in": "r²SCAN+rVV10", "starting_structure": "a calculated one from the Alexandria database"}, "values": {"mean_charges_e": {"Sr": 1.5, "Ge": 0.7, "Se": -1.1}, "mean_basin_volumes_Å3": {"Sr": 19.5, "Ge": 22.0, "Se": 35.7}}, "ground_state": {"method": "r²SCAN+rVV10", "program": "our DFT code", "energy_above_hull_meV_per_atom": 87, "magnetic_order": "none"}, "notes_on_the_results": {"notes": ["The remaining notes are on the crystal's structure and ground state.", "Another structure of this formula, one from OQMD in space group Pmc2_1, lies 45 meV per atom below the crystal."]}, "run_times": {"this_property": ["Our DFT code, r²SCAN+rVV10 single point with Bader charges (8 atoms, 180 k-points): 24 s on 4 vCPUs (AMD EPYC)."]}}